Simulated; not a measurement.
{"formula": "Cu3(AsO4)2", "space_group": "P-1", "property": "phonon spectrum", "method": {"name": "harmonic phonons by finite displacements in r²SCAN", "program": "The DFT code for the forces and phonopy 4.13 for the interpolation, with our own scripts for the force constants and sums", "known_error": "In our tests of r²SCAN on magnetic insulators, mostly with a U, the highest optical frequency at Γ, without any longitudinal shift, was typically 1% from the measured one and at worst 35% (17 crystals), and the entropy, which lacks the spins' part, up to 22% too low (4)."}, "notes": ["The force constants are from frozen waves at 12 distinct wavevectors, on a superlattice that is at least 11 Å across.", "The LO–TO splitting is from Born charges and ε∞ found by perturbation theory with PBEsol+U, on the crystal as relaxed in PBEsol+U, with a U of 7 eV on Cu, so the longitudinal modes and the highest frequency are less sure than the rest.", "The optical frequencies at Γ are without the shift of the longitudinal modes.", "The sums over the modes are given whether or not the crystal survives to each temperature, and leave out anharmonicity, thermal expansion and the spins' part.", "An instability between the calculated wavevectors could be missed, as could a weak one to a uniform strain.", "The Debye temperature is that of a Debye spectrum with the same mean frequency, and can lie far from the usual one, which rests on the sound waves.", "The dispersion's lines are in the reciprocal axes of the conventional cell, and run from Γ up to the wave that doubles the primitive cell. A point with * is interpolated, which is least sure for the lowest branches, and can make a real mode imaginary. At ζ = 0 the longitudinal modes have their shift for that direction.", "Wavevectors q are in the reciprocal axes of the conventional cell.", "The remaining notes are on the crystal's structure and ground state.", "r²SCAN can choose the wrong magnetic order, or give one to a crystal that really has none."], "caution": "The crystal's structure or ground state is in some doubt; see the notes after the results.", "structure": {"cell": {"a": 5.038, "b": 5.499, "c": 6.344, "alpha": 71.34, "beta": 86.68, "gamma": 68.29}, "sites": [["Cu", "1a", 0, 0, 0], ["Cu", "2i", 0.2623, 0.1997, 0.3288], ["As", "2i", 0.3616, 0.346, 0.7825], ["O", "2i", 0.1426, 0.6635, 0.6392], ["O", "2i", 0.2157, 0.2127, 0.0236], ["O", "2i", 0.315, 0.6551, 0.1607], ["O", "2i", 0.3789, 0.1232, 0.6379]], "relaxed_in": "r²SCAN", "starting_structure": "a calculated one from the Materials Project"}, "values": {"has_imaginary_modes": false, "highest_frequency_cm-1": 912, "optical_frequencies_at_gamma_cm-1": [91, 94, 113, 123, 148, 159, 161, 187, 196, 216, 243, 244, 254, 267, 282, 300, 324, 331, 344, 355, 399, 408, 474, 475, 501, 513, 552, 581, 709, 748, 777, 780, 803, 809, 862, 867], "highest_longitudinal_frequency_at_gamma_cm-1": 912, "frequencies_at_zone_boundary_cm-1": {"q = (0, 0, 1/2)": [49, 60, 79, 90, 102, 119, 130, 136, 174, 181, 190, 209, 223, 225, 239, 242, 256, 280, 302, 322, 332, 339, 348, 405, 411, 463, 483, 505, 529, 553, 590, 742, 759, 774, 791, 810, 814, 866, 875], "q = (1/2, 1/2, 0)": [56, 62, 82, 110, 114, 119, 135, 146, 168, 171, 192, 197, 212, 217, 233, 234, 266, 269, 303, 320, 329, 341, 374, 384, 409, 486, 499, 503, 514, 566, 583, 711, 745, 786, 786, 819, 827, 866, 869], "q = (0, 1/2, 0)": [56, 75, 81, 94, 107, 123, 141, 142, 159, 168, 175, 208, 213, 218, 246, 248, 282, 287, 308, 317, 336, 341, 349, 416, 426, 433, 473, 516, 539, 544, 593, 716, 746, 774, 798, 799, 813, 859, 905], "q = (1/2, 0, 1/2)": [56, 84, 106, 113, 118, 136, 150, 157, 161, 174, 181, 199, 202, 218, 237, 252, 266, 270, 298, 316, 323, 329, 357, 381, 410, 454, 483, 516, 542, 571, 587, 718, 768, 772, 790, 807, 831, 876, 877], "q = (1/2, 1/2, 1/2)": [68, 74, 90, 117, 119, 128, 131, 163, 164, 187, 192, 195, 210, 225, 227, 252, 258, 267, 300, 313, 325, 330, 361, 379, 412, 471, 494, 498, 532, 573, 582, 723, 764, 777, 791, 810, 827, 868, 869], "q = (1/2, 0, 0)": [68, 77, 94, 100, 116, 120, 132, 150, 156, 174, 176, 201, 202, 213, 232, 240, 292, 296, 302, 317, 330, 336, 345, 383, 421, 467, 471, 524, 534, 562, 588, 711, 749, 769, 795, 804, 833, 878, 883], "q = (0, 1/2, 1/2)": [75, 77, 85, 111, 117, 118, 147, 160, 166, 184, 187, 210, 219, 222, 232, 239, 270, 294, 296, 302, 324, 327, 365, 408, 417, 453, 460, 501, 545, 548, 599, 724, 760, 773, 799, 806, 811, 872, 882]}, "dispersion_cm-1": {"(ζ, 0, 0)": {"ζ = 0": [0, 0, 0, 91, 94, 113, 123, 148, 159, 163, 187, 196, 216, 244, 244, 266, 269, 282, 300, 324, 331, 344, 355, 399, 430, 474, 477, 501, 534, 552, 590, 713, 748, 780, 781, 809, 823, 867, 903], "ζ = 1/4*": [43, 55, 89, 102, 109, 118, 120, 135, 153, 164, 190, 196, 211, 223, 234, 259, 279, 285, 313, 322, 329, 340, 350, 397, 415, 462, 486, 510, 535, 557, 589, 712, 748, 772, 790, 806, 830, 867, 897], "ζ = 1/2": [68, 77, 94, 100, 116, 120, 132, 150, 156, 174, 176, 201, 202, 213, 232, 240, 292, 296, 302, 317, 330, 336, 345, 383, 421, 467, 471, 524, 534, 562, 588, 711, 749, 769, 795, 804, 833, 878, 883]}, "(0, ζ, 0)": {"ζ = 0": [0, 0, 0, 91, 99, 113, 124, 148, 159, 167, 187, 200, 216, 244, 244, 261, 268, 288, 300, 324, 331, 344, 355, 399, 421, 474, 484, 501, 536, 552, 591, 714, 748, 780, 784, 804, 809, 867, 902], "ζ = 1/4*": [37, 48, 79, 94, 98, 120, 129, 136, 156, 170, 188, 201, 217, 225, 244, 259, 269, 291, 310, 321, 330, 341, 353, 406, 419, 458, 476, 510, 538, 548, 592, 715, 747, 775, 793, 802, 811, 863, 903], "ζ = 1/2": [56, 75, 81, 94, 107, 123, 141, 142, 159, 168, 175, 208, 213, 218, 246, 248, 282, 287, 308, 317, 336, 341, 349, 416, 426, 433, 473, 516, 539, 544, 593, 716, 746, 774, 798, 799, 813, 859, 905]}, "(0, 0, ζ)": {"ζ = 0": [0, 0, 0, 91, 95, 113, 125, 148, 159, 163, 187, 196, 216, 244, 244, 255, 270, 300, 304, 324, 336, 344, 355, 399, 408, 474, 480, 501, 528, 552, 586, 748, 750, 780, 788, 809, 815, 867, 876], "ζ = 1/4*": [26, 46, 70, 90, 95, 115, 126, 137, 161, 175, 192, 202, 218, 234, 241, 252, 260, 294, 312, 318, 333, 336, 355, 402, 409, 467, 483, 503, 528, 552, 588, 744, 755, 777, 789, 809, 815, 867, 875], "ζ = 1/2": [49, 60, 79, 90, 102, 119, 130, 136, 174, 181, 190, 209, 223, 225, 239, 242, 256, 280, 302, 322, 332, 339, 348, 405, 411, 463, 483, 505, 529, 553, 590, 742, 759, 774, 791, 810, 814, 866, 875]}}, "density_of_states": {"bin_width_cm-1": 50, "percent_of_modes": [1, 8, 11, 10, 11, 7, 10, 4, 4, 5, 5, 5, 0, 0, 4, 7, 5, 5, 0]}, "mean_frequency_cm-1": 385, "mean_frequency_by_element_cm-1": {"Cu": 200, "As": 322, "O": 471}, "debye_temperature_of_the_mean_frequency_K": 739, "widest_gap_cm-1": 96, "branch_groups": [{"branches": 30, "range_cm-1": [0, 573], "kinetic_energy_percent": {"O": 54, "Cu": 29, "As": 17}}, {"branches": 1, "range_cm-1": [581, 613], "kinetic_energy_percent": {"O": 85, "Cu": 13}}, {"branches": 6, "range_cm-1": [709, 843], "kinetic_energy_percent": {"O": 88, "As": 12}}, {"branches": 2, "range_cm-1": [859, 912], "kinetic_energy_percent": {"O": 84, "As": 16}}], "zero_point_energy_meV_per_atom": 71.7, "vibrational_free_energy_meV_per_atom": {"50 K": 71, "100 K": 70, "200 K": 60, "298 K": 43, "600 K": -44, "1000 K": -213}, "vibrational_entropy_J_per_K_mol_atoms": {"50 K": 1.5, "100 K": 5.3, "200 K": 13.2, "298 K": 19.8, "600 K": 34.4, "1000 K": 46.4}, "isochoric_heat_capacity_J_per_K_mol_atoms": {"50 K": 3.2, "100 K": 8.1, "200 K": 14.7, "298 K": 18.4, "600 K": 22.7, "1000 K": 24.1}, "isochoric_specific_heat_at_298_K_J_per_g_K": 0.509, "mean_on_site_force_constant_N_per_m": {"Cu": 209, "As": 726, "O": 267}, "rms_displacement_along_one_axis_at_298_K_Å": {"Cu": 0.095, "As": 0.074, "O": 0.097}, "rms_displacement_along_one_axis_at_0_K_Å": {"Cu": 0.044, "As": 0.035, "O": 0.058}, "rms_displacement_by_axis_at_298_K_Å": {"Cu": {"a": 0.096, "b": 0.112, "c": 0.083}, "As": {"a": 0.071, "b": 0.081, "c": 0.072}, "O": {"a": 0.094, "b": 0.104, "c": 0.099}}}, "ground_state": {"method": "r²SCAN", "program": "dft", "energy_above_hull_meV_per_atom": 0, "magnetic_order": "antiferromagnetic"}, "notes_on_the_results": {"notes": ["The zone's boundary is listed only where a wave doubles the cell. The softest mode there has 36% of its kinetic energy on As, 34% on Cu and 29% on O.", "The forces are those of its calculated antiferromagnetic order at 0 K.", "The remaining notes are on the crystal's structure and ground state.", "Without a U, the gap in r²SCAN of a compound with moments on an open d shell can be several times too narrow."]}, "run_times": {"this_property": ["r²SCAN single point, 270 runs (spin-polarised): from 16 s (26 atoms, 96 k-points) to 2.4 min (52 atoms, 48 k-points) on 16 vCPUs (AMD EPYC), summing to 4.8 h.", "PBEsol+U single point, 3 runs (26 atoms, spin-polarised): from 7 s (36 k-points) to 29 s (140 k-points) on 16 vCPUs (AMD EPYC), summing to 47 s.", "PBEsol+U search for the lowest filling of the orbitals (26 atoms, 12 k-points, spin-polarised, light settings): 18 s on 4 vCPUs (AMD EPYC).", "PBEsol+U relaxation (26 atoms, 36 k-points, spin-polarised, 7 steps): 22 s on 16 vCPUs (AMD EPYC).", "PBEsol+U single point with band energies, 2 runs (26 atoms, 140 k-points, spin-polarised): 32 s (bands at 115 k-points) and 35 s (bands at 61 k-points) on 16 vCPUs (AMD EPYC).", "PBEsol+U DFPT permittivity and Born charges with their ground state (26 atoms, 60 k-points, 96-point k-mesh for the field's response in a reduced basis, spin-polarised): 9.6 min on 16 vCPUs (AMD EPYC).", "phonopy, phonon spectrum and thermal properties from given force constants (13 atoms): 18 s on 4 vCPUs (Intel Xeon).", "phonopy, phonon density of states from given force constants (13 atoms): 8 s on 4 vCPUs (Intel Xeon).", "phonopy, phonon dispersion from given force constants (13 atoms): 2 s on 4 vCPUs (Intel Xeon).", "Together these used 80 vCPU-hours."]}}